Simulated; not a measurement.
{"formula": "C10H8O6Pb", "space_group": "C2/c", "property": "refractive index and optical absorption", "method": {"name": "r²SCAN+rVV10 by independent particles, moved to HSE06's gap, without excitons, local fields, phonons or spin–orbit coupling", "program": "dft", "known_error": "In our tests on 54 crystals with direct gaps over 1.2 eV, it missed the refractive index measured below the gap by 3% on average, while Abbe numbers were about a quarter too high, and absorption near the edge was often only half the measured."}, "notes": ["Local fields would lower the index and the absorption most for light polarised perpendicular to its chains. If p, d or f levels of Pb form a band edge, spin–orbit coupling mixes them, which can brighten a weak or forbidden transition, though not one that parity forbids.", "Coordinates of k are in the reciprocal axes of the conventional cell.", "The remaining notes are on the crystal's structure and ground state.", "The gap in r²SCAN+rVV10 is typically 20 to 30% too narrow, by our tests."], "caution": "Some of these results are doubtful; see the notes after them.", "values": {"refractive_index_at_long_wavelengths": 1.81, "electronic_permittivity": 3.29, "refractive_index_at_589_nm": 1.85, "refractive_index_at_589_nm_by_polarisation": {"at 20° from c": 1.76, "along b": 1.88, "at 30° from a": 1.91}, "birefringence_at_long_wavelengths": 0.136, "birefringence_at_589_nm": 0.154, "abbe_number": 30, "onset_of_direct_absorption_at_1_per_μm_eV": 5.24, "onset_above_band_gap_eV": 0.11, "onset_of_direct_absorption_at_10_per_μm_eV": 5.28, "direct_absorption_at_589_nm_per_μm": 0, "efficiency_of_an_ideal_solar_cell_0.5_μm_thick_by_direct_absorption_percent": 0.0}, "structure": {"cell": {"a": 10.048, "b": 9.712, "c": 9.966, "beta": 100.13}, "sites": [["Pb", "4e", 0, 0.2398, 0.25], ["H", "8f", 0.0995, 0.183, 0.6593], ["H", "8f", 0.1489, 0.1757, 0.923], ["H", "8f", 0.1598, 0.4271, 0.9469], ["H", "8f", 0.1746, 0.3554, 0.5346], ["C", "8f", 0.0554, 0.1028, 0.5896], ["C", "8f", 0.0832, 0.0997, 0.9578], ["C", "8f", 0.1394, 0.0032, 0.5476], ["C", "8f", 0.1816, 0.4879, 0.7467], ["C", "8f", 0.2103, 0.4901, 0.4006], ["O", "8f", 0.1198, 0.4199, 0.1707], ["O", "8f", 0.1588, 0.3608, 0.4331], ["O", "8f", 0.2224, 0.3768, 0.7042]], "relaxed_in": "r²SCAN+rVV10", "starting_structure": "a measured one from the Crystallography Open Database"}, "ground_state": {"method": "r²SCAN+rVV10", "program": "dft", "energy_above_hull_meV_per_atom": 173, "magnetic_order": "none"}, "notes_on_the_results": {"notes": ["Every transition is moved up by 0.93 eV, which makes the least direct gap 5.21 eV, as in HSE06. The band gap in HSE06 is 5.13 eV, and without phonons nothing is absorbed between the two.", "The transition across r²SCAN+rVV10's least direct gap, at the zone-boundary point k = (0.5, 0.5, 0), is weak: its Kane energy 2|p|²/m is 0.02 eV, as a mean over polarisations. The first transition at that point whose mean Kane energy is 1 eV or more lies 0.11 eV higher. But absorption is strong just above that gap, so the transition across the least direct gap doesn't describe the edge.", "The polarisations' onsets lie close together: their spread, from where one reaches 1 per μm to where all do, is 0.03 eV.", "Up to 12 eV, the mean ε₂, smoothed by 0.1 eV, has peaks of 3.8 at 6.4 eV and 3.2 at 7.5 eV.", "Spin–orbit coupling, which is left out, narrows the least direct gap by 0.07 eV, and may move the onsets by as much.", "The onsets share the error of HSE06's gap. In our tests on crystals other than halides to which it gave 4 to 6 eV, HSE06 missed 14 measured band gaps by 0.4 eV on average, nearly always too narrow, and 28 edges of absorption by as much, either way."]}, "run_times": {"this_property": ["HSE06 single point with band energies (50 atoms, 12 k-points, bands at 4 k-points): 35 s on 16 vCPUs (AMD EPYC).", "r²SCAN+rVV10 single point with independent-particle optics, 2 runs (50 atoms, 36 k-points): 20 s (1 k-point for the optics, 75 empty bands) and 4.0 min (118 empty bands, k·p interpolation between the k-points) on 16 vCPUs (AMD EPYC).", "Together these used 79 vCPU-minutes."]}}